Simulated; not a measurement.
{"formula": "K4FeO4", "space_group": "P-1", "property": "effective masses", "method": {"name": "r²SCAN+U without spin–orbit coupling or phonons, as the bare bands' conductivity masses, averaged over each edge's carriers at 300 K", "program": "The DFT code and BoltzTraP2 26.3.1"}, "notes": ["A carrier's mass is the harmonic mean over directions.", "The distance to the next band is the least at one k-point, among the states within 0.1 eV of the edge.", "The moments are held in their order, which a real crystal may have lost at 300 K. Another order, even of nearly the same energy, can halve or double a heavy mass.", "Values are capped at 50 mₑ. A heavier mass is only rough, and the interpolation's noise can make it far too light.", "These masses can depend strongly on the U, and with the same U two codes differed by a quarter in one of our tests. Real carriers in such a crystal may hop as small polarons, which are left out.", "The remaining notes are on the crystal's structure and ground state.", "In our tests on oxides, the gap in r²SCAN with a U missed measured ones by 0.5 eV on average, and was about as often too wide as too narrow.", "r²SCAN+U can choose the wrong magnetic order, or give one to a crystal that really has none."], "caution": "Some of these results are doubtful; see the notes after them.", "values": {"electron_mass_mₑ": 42, "electron_masses_by_direction_mₑ": {"at 9° from [01−1]": 18, "at 13° from [011]": "over 50", "normal to the bc plane": "over 50"}, "electron_density_of_states_mass_mₑ": 16, "effective_density_of_conduction_states_at_300_K_per_cm3": 1.6e+21, "distance_to_the_next_conduction_band_of_its_spin_eV": 0.02, "hole_mass_mₑ": 8.2, "hole_masses_by_direction_mₑ": {"along b": 2.8, "at 2° from the normal to the ab plane": "over 50", "at 2° from the normal to the bc plane": "over 50"}, "hole_density_of_states_mass_mₑ": 12, "effective_density_of_valence_states_at_300_K_per_cm3": 1e+21, "distance_to_the_next_valence_band_of_its_spin_eV": 0.0}, "structure": {"cell": {"a": 6.248, "b": 6.37, "c": 9.216, "alpha": 71.22, "beta": 80.73, "gamma": 72.39}, "sites": [["K", "2i", 0.2052, 0.1834, 0.4844], ["K", "2i", 0.249, 0.4235, 0.0912], ["K", "2i", 0.2657, 0.0426, 0.8656], ["K", "2i", 0.2788, 0.5705, 0.6512], ["Fe", "2i", 0.2459, 0.822, 0.2578], ["O", "2i", 0.0369, 0.0974, 0.2345], ["O", "2i", 0.068, 0.6305, 0.3013], ["O", "2i", 0.435, 0.8346, 0.3814], ["O", "2i", 0.4505, 0.713, 0.1181]], "relaxed_in": "r²SCAN+U (U = 2.5 eV on Fe)", "starting_structure": "a guess, made by putting other elements into another crystal's structure, and relaxing or resizing it with learned potentials"}, "ground_state": {"method": "r²SCAN+U", "program": "dft", "energy_above_hull_meV_per_atom": 0, "magnetic_order": "antiferromagnetic"}, "notes_on_the_results": {"notes": ["Electrons: 18.2 mₑ at 9° from [01−1], 59 at 13° from [011] and 2300 normal to the bc plane, with a harmonic mean of 41.6. Their density-of-states mass, with all bands and valleys, is 16.0 mₑ. At the edge's own wavevector, the next band of its spin lies 0.13 eV higher. Among the states within 0.1 eV of the edge, that vertical distance falls to about 0.02 eV.", "Holes: 2.78 mₑ along b, 240 at 2° from the normal to the ab plane and 960 at 2° from the normal to the bc plane, with a harmonic mean of 8.23. Their density-of-states mass, with all bands and valleys, is 12.0 mₑ. At the edge's own wavevector, the next band of its spin lies 0.02 eV lower. Among the states within 0.1 eV of the edge, that vertical distance falls to zero.", "The gap of these bands, 1.33 eV, is well under HSE06's, 2.60, but HSE06 can overstate the gaps of such compounds, so either may be the nearer.", "The magnetic cell is twice as large as the crystal's primitive cell. That folds the bands, so the next band can be the same one, brought from another wavevector."], "on_the_method": {"known_error": "We have no test on magnets or on bands as narrow as its electrons' and holes', whose masses depend strongly on the functional and the U, and whose real carriers often hop as small polarons."}}, "run_times": {"this_property": ["r²SCAN+U single point with band energies, 5 runs (36 atoms, 72 k-points, spin-polarised): from 23 s (bands at 1 k-point) to 1.7 min (bands at 320 k-points) on 16 vCPUs (AMD EPYC), summing to 5.3 min.", "BoltzTraP2, band interpolation and Boltzmann transport (36 atoms, 12 bands, 213 irreducible k-points): 4 s on 4 vCPUs (AMD EPYC).", "Together these used 85 vCPU-minutes."]}}